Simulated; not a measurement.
{"formula": "Ag2SnTe2Se", "space_group": "Cmc2_1", "property": "surface energy and band edges", "of": {"face": "(0 0 1)", "terminations": ["Ag2Sn, with 2 Te at 0.86 Å beneath it as cut", "Se, with 2 Te at 0.11 Å beneath it as cut"]}, "method": {"name": "r²SCAN+rVV10 on a slab", "program": "dft"}, "notes": ["The cut breaks 3.9 Ag–Te (2.75 Å) and 1.9 Sn–Se (2.67 Å) bonds per nm², for the two new faces together.", "The slab's two sides differ, so its energy and stress are their means, and any pair of numbers is in the order of the terminations.", "The slab is bare and stoichiometric. A learned potential (PET-OMat) chose its cut.", "The values leave out spin–orbit coupling.", "The remaining notes are on the crystal's structure and ground state.", "The ground state's two gaps alone don't show whether spin–orbit coupling has inverted the bands.", "r²SCAN+rVV10 puts Cu's and Ag's filled d levels too high, so such a compound's gap is typically 0.6 to 1.1 eV too narrow, and can close."], "caution": "Some of these results are doubtful; see the notes after them.", "values": {"mean_surface_energy_J_per_m2": null, "ionisation_energy_eV": null, "electron_affinity_eV": null}, "structure": {"cell": {"a": 13.449, "b": 7.629, "c": 7.246}, "sites": [["Ag", "8b", 0.1559, 0.1683, 0], ["Sn", "4a", 0, 0.3402, 0.494], ["Te", "8b", 0.1681, 0.1746, 0.379], ["Se", "4a", 0, 0.3385, 0.8631]], "relaxed_in": "r²SCAN+rVV10", "starting_structure": "a calculated one from the Alexandria database", "slab": {"atoms": 36, "thickness_A": 21.7, "surface_cell": {"a": 7.63, "b": 7.73, "gamma": 60.4}}}, "ground_state": {"method": "r²SCAN+rVV10", "program": "dft", "energy_above_hull_meV_per_atom": 58, "magnetic_order": "none"}, "notes_on_the_results": {"notes": ["As cut, the slab seems to have an electric field inside, from a polar cut or from charge that passes between its sides, and it wasn't relaxed. Another termination of this face needn't have one. Such a field tilts a slab's levels, and makes its energy depend on its thickness. So its figures are unreliable, and none is given as a value."], "on_the_method": {"known_error": "None applies, since it gives no value."}}, "run_times": {"this_property": ["The learned potential PET-OMat, first guess at the structure, which DFT may not use (12 atoms): 8 s on 4 vCPUs (AMD EPYC).", "The learned potential PET-OMat, screening and relaxations of candidate slabs, 4 runs (at most 128 atoms): from 44 s (1 face) to 6.0 min (12 faces) on 16 vCPUs, summing to 9.2 min.", "r²SCAN+rVV10 relaxation in a fixed cell (24 atoms, 12 k-points, cell with vacuum, 6 steps): 91 s on 4 vCPUs (AMD EPYC 9R45).", "r²SCAN+rVV10 relaxation in a fixed cell (36 atoms, 12 k-points, cell with vacuum, 4 steps): 5 s on one H100 GPU.", "r²SCAN+rVV10 single point, 8 runs: from 24 s (12 atoms, 80 k-points) to 4.5 min (12 atoms, 672 k-points) on 4 vCPUs, summing to 14 min.", "r²SCAN+rVV10 single point, 2 runs (cell with vacuum): 2.3 min (36 atoms, 64 k-points) and 4.6 min (60 atoms, 48 k-points) on 16 vCPUs (AMD EPYC).", "r²SCAN+rVV10 single point (60 atoms, 12 k-points, cell with vacuum): 6 s on one H100 GPU.", "r²SCAN+rVV10 single point with band energies, 2 runs: 38 s (12 atoms, 64 k-points, bands at 1 k-point) and 2.9 min (36 atoms, 16 k-points, bands at 16 k-points, cell with vacuum) on 4 vCPUs (Intel Xeon).", "HSE06 single point with band energies (12 atoms, 48 k-points, bands at 2 k-points): 45 s on 16 vCPUs (Intel Xeon).", "HSE06 single point (12 atoms, 48 k-points): 9.0 min on 16 vCPUs (AMD EPYC 7R43).", "HSE06 single point with band energies (12 atoms, 48 k-points, bands at 4 k-points): 3.1 min on 16 vCPUs (AMD EPYC).", "r²SCAN+rVV10 single point with band energies (12 atoms, 48 k-points, bands at 1 k-point): 23 s on 4 vCPUs (Intel Xeon).", "r²SCAN+rVV10 single point with band energies, 2 runs (36 atoms, 16 k-points, bands at 16 k-points, cell with vacuum): 76 to 90 s each on 16 vCPUs (Intel Xeon).", "r²SCAN+rVV10 single point, 2 runs: 36 s (24 atoms, 9 k-points, cell with vacuum) and 46 s (12 atoms, 96 k-points) on 4 vCPUs (Intel Xeon).", "r²SCAN+rVV10 single point, 7 runs (cell with vacuum): from 9 s (24 atoms, 9 k-points) to 6.0 min (60 atoms, 48 k-points) on 16 vCPUs (Intel Xeon), summing to 9.8 min.", "HSE06 single point, 2 runs (24 atoms, 9 k-points, cell with vacuum): 82 s to 2.8 min each on 16 vCPUs (Intel Xeon).", "r²SCAN+rVV10 relaxation in a fixed cell, 4 runs (12 k-points, cell with vacuum): from 49 s (24 atoms, 7 steps) to 1.7 min (36 atoms, 10 steps) on 16 vCPUs (Intel Xeon), summing to 5.1 min.", "Together these used 15 vCPU-hours and 11 s of an H100.", "These runs were for 6 cuts of its faces together."]}}